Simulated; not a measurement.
{"formula": "AuInS2", "space_group": "P2_1", "property": "Bader charges", "method": {"name": "r²SCAN+rVV10, with Bader's analysis of the density", "program": "our DFT code", "known_error": "In our tests on over 100 crystals, our DFT code's and VASP's mean charges of an element differed by 0.01 e in the median, and by about 0.3 e at most, in perchlorates, where our DFT code's match a calculation with all the electrons."}, "notes": ["Sites are numbered by element in the order of the structure's list, and are given only where an element's atoms differ by 0.05 e or more.", "A Bader charge is not an oxidation state: in a salt it's usually smaller, and in an alloy it also counts how the atoms share the space.", "Our own script averages the atoms' charges, and gives any maximum of the density on a bond between two like atoms of a non-metal or metalloid to those atoms.", "The values leave out spin–orbit coupling.", "The remaining notes are on the crystal's structure and ground state.", "With spin–orbit coupling a gap in r²SCAN+rVV10 is usually too narrow, so it needn't be nearer the real one than the gap without."], "caution": "The crystal's structure or ground state is in some doubt; see the notes after the results.", "structure": {"cell": {"a": 3.728, "b": 6.038, "c": 8.717, "beta": 100.22}, "sites": [["Au", "2a", -0.0018, 0, 0.0013], ["In", "2a", 0.2875, 0.1791, 0.5938], ["S", "2a", 0.1196, 0.7476, 0.2009], ["S", "2a", 0.2978, 0.76, 0.6027]], "relaxed_in": "r²SCAN+rVV10", "starting_structure": "a calculated one from the Alexandria database"}, "values": {"mean_charges_e": {"Au": 0.18, "In": 1.39, "S": -0.79}, "charges_of_unlike_sites_e": {"S1": -0.64, "S2": -0.93}, "mean_basin_volumes_Å3": {"Au": 28.7, "In": 16.2, "S": 25.8}}, "ground_state": {"method": "r²SCAN+rVV10", "program": "our DFT code", "energy_above_hull_meV_per_atom": 59, "magnetic_order": "none"}, "notes_on_the_results": {"notes": ["The remaining notes are on the crystal's structure and ground state.", "The crystal lies 59 meV per atom above another structure of this formula, one from OQMD in space group R-3m.", "At its size, the gap in r²SCAN+rVV10 is typically 20 to 40% too narrow, by our tests, and can be under half the real one."]}, "run_times": {"this_property": ["Our DFT code, r²SCAN+rVV10 single point with Bader charges (8 atoms, 200 k-points): 55 s on 4 vCPUs (Intel Xeon)."]}}